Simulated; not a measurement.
{"material": "amorphous Ti₀.₉B₀.₁O₁.₄₂N₀.₃₅ on GaN", "family": "amorphous insulators on GaN and silicon carbide", "design": {"channel": "GaN", "host": "Ti", "guest": "B", "share": 0.1, "nitrogen": 0.2}, "what": "one periodic stack of amorphous Ti₀.₉B₀.₁O₁.₄₂N₀.₃₅ and GaN(0001), with two interfaces", "formula": "Ga120Ti37B4H18N136O65", "method": "Quenched from the melt with the learned potential PET-MAD, and partly relaxed in r²SCAN with the channel's inner planes held. The barriers use this stack's line-up, HSE06 edges for the channel, and dielectric-dependent PBE0 edges for the vibrating glass. The channel is two mirrored halves, whose backs are capped with hydrogen and face each other across a gap.", "check_against_measurements": {"summary": "Barriers for holes were compared with 18 photoemission values from three groups, mostly of simple oxides on GaN. A change of insulator within one group's values was 0.63 eV off, against 1.03 eV for predicting no change, but among the metal oxides alone it was hardly better than predicting no change. Barriers for electrons failed the same check (1.6 eV off, no better than no change), and oxynitrides, the interface's own dipole and the other properties are unchecked.", "properties": {"barrier for holes": {"bar": "missed, with an error in a change of 0.63 eV, where 0.5 was allowed and predicting no change gives 1.03", "least_change_taken_as_resolved": "0.65 eV"}}, "failed": {"barrier for electrons": "an error in a change of 1.63 eV, against a bar of 0.50 and 1.60 for predicting no change"}}, "known_limit": "Against 12 measured cases on GaN and SiC, ten of this method's conduction edges were within about 0.8 eV, as often high as low. MgO's was about 3 eV too low, and that of an oxide of Al and Ti 1.5 eV too high. So a change in the barrier for electrons between insulators was no better than predicting none.", "caveats": ["By our own rule, a cell is partly crystallised if its cations' strongest Bragg peak is over half a perfect crystal's. Glassy ones have 0.15 to 0.4 of it, and some lie between.", "The hybrid's gaps of these glasses can miss those of real films by about 2 eV either way. Silica's is 9.9 eV against a measured 8.9 (Afanas'ev and Stesmans, 2000), and MgO's barriers on GaN are 2.3 eV for holes and 0.1 for electrons, against a measured 1.2 and 2.8 (Supardan and colleagues, 2019)."], "against_photoemission": "This very pair wasn't compared. In the check's TiO₂ on GaN, the insulator's conduction edge over the channel's valence edge is 0.53 eV above one group's measured value, and the barrier for holes is 0.34 eV above one group's measured value. Nitrogen moves the valence edge, and this design may miss by another amount.", "quench_ps": 14.1, "partly_crystallised": false, "strongest_bragg_peak_of_the_cations": 0.365, "barriers_ev": {"electrons": 0.092, "holes": 0.27}, "r2scan_gap_at_one_k_point_ev": 0.571, "largest_force_left_ev_angstrom": 0.063, "structure_from_learned_potential": {"lattice_angstrom": [[9.567, 5.524, 0.0], [-9.567, 5.524, 0.0], [0.0, 0.0, 46.314]], "sites_fractional": [["Ga", 0.0003, 0.4964, 0.6055], ["Ga", 0.1658, 0.8287, 0.6043], ["Ga", 0.9996, 0.9995, 0.6044], ["Ga", 0.1649, 0.3307, 0.6055], ["Ga", 0.3323, 0.6655, 0.6066], ["Ga", 0.3296, 0.1631, 0.6043], ["Ga", 0.4982, 0.4982, 0.6051], ["Ga", 0.6654, 0.8313, 0.6049], ["Ga", 0.4984, 0.9984, 0.6049], ["Ga", 0.6585, 0.3257, 0.6067], ["Ga", 0.835, 0.6618, 0.6055], ["Ga", 0.8347, 0.1653, 0.6061], ["N", 0.1662, 0.6631, 0.5912], ["N", 0.3318, 0.9965, 0.5912], ["N", 0.1656, 0.166, 0.5909], ["N", 0.3318, 0.4986, 0.592], ["N", 0.4984, 0.8311, 0.5916], ["N", 0.4953, 0.3306, 0.5912], ["N", 0.6698, 0.6666, 0.5919], ["N", 0.8318, 0.9967, 0.5915], ["N", 0.6669, 0.1651, 0.5922], ["N", 0.8301, 0.4924, 0.5924], ["N", 0.9979, 0.8303, 0.5918], ["N", 0.9981, 0.3308, 0.5914], ["Ga", 0.1669, 0.6659, 0.5495], ["Ga", 0.3334, 0.9996, 0.5493], ["Ga", 0.1669, 0.1671, 0.5492], ["Ga", 0.3331, 0.4999, 0.5499], ["Ga", 0.4994, 0.8328, 0.5497], ["Ga", 0.4997, 0.3332, 0.5495], ["Ga", 0.6674, 0.6669, 0.5497], ["Ga", 0.833, 0.9997, 0.5496], ["Ga", 0.6671, 0.1669, 0.55], ["Ga", 0.8328, 0.4985, 0.55], ["Ga", 0.9994, 0.8328, 0.5496], ["Ga", 0.9997, 0.333, 0.5497], ["N", 0.0, 0.5, 0.5359], ["N", 0.1667, 0.8333, 0.5359], ["N", 0.0, 0.0, 0.5359], ["N", 0.1667, 0.3333, 0.5359], ["N", 0.3333, 0.6667, 0.5359], ["N", 0.3333, 0.1667, 0.5359], ["N", 0.5, 0.5, 0.5359], ["N", 0.6667, 0.8333, 0.5359], ["N", 0.5, 0.0, 0.5359], ["N", 0.6667, 0.3333, 0.5359], ["N", 0.8333, 0.6667, 0.5359], ["N", 0.8333, 0.1667, 0.5359], ["Ga", 0.0, 0.5, 0.4937], ["Ga", 0.1667, 0.8333, 0.4937], ["Ga", 0.0, 0.0, 0.4937], ["Ga", 0.1667, 0.3333, 0.4937], ["Ga", 0.3333, 0.6667, 0.4937], ["Ga", 0.3333, 0.1667, 0.4937], ["Ga", 0.5, 0.5, 0.4937], ["Ga", 0.6667, 0.8333, 0.4937], ["Ga", 0.5, 0.0, 0.4937], ["Ga", 0.6667, 0.3333, 0.4937], ["Ga", 0.8333, 0.6667, 0.4937], ["Ga", 0.8333, 0.1667, 0.4937], ["N", 0.1667, 0.6667, 0.4798], ["N", 0.3333, 1.0, 0.4798], ["N", 0.1667, 0.1667, 0.4798], ["N", 0.3333, 0.5, 0.4798], ["N", 0.5, 0.8333, 0.4798], ["N", 0.5, 0.3333, 0.4798], ["N", 0.6667, 0.6667, 0.4798], ["N", 0.8333, 1.0, 0.4798], ["N", 0.6667, 0.1667, 0.4798], ["N", 0.8333, 0.5, 0.4798], ["N", 0.0, 0.8333, 0.4798], ["N", 1.0, 0.3333, 0.4798], ["Ga", 0.1667, 0.6667, 0.4376], ["Ga", 0.3333, 1.0, 0.4376], ["Ga", 0.1667, 0.1667, 0.4376], ["Ga", 0.3333, 0.5, 0.4376], ["Ga", 0.5, 0.8333, 0.4376], ["Ga", 0.5, 0.3333, 0.4376], ["Ga", 0.6667, 0.6667, 0.4376], ["Ga", 0.8333, 1.0, 0.4376], ["Ga", 0.6667, 0.1667, 0.4376], ["Ga", 0.8333, 0.5, 0.4376], ["Ga", 0.0, 0.8333, 0.4376], ["Ga", 1.0, 0.3333, 0.4376], ["N", 0.0, 0.5, 0.4238], ["N", 0.1667, 0.8333, 0.4238], ["N", 0.0, 0.0, 0.4238], ["N", 0.1667, 0.3333, 0.4238], ["N", 0.3333, 0.6667, 0.4238], ["N", 0.3333, 0.1667, 0.4238], ["N", 0.5, 0.5, 0.4238], ["N", 0.6667, 0.8333, 0.4238], ["N", 0.5, 0.0, 0.4238], ["N", 0.6667, 0.3333, 0.4238], ["N", 0.8333, 0.6667, 0.4238], ["N", 0.8333, 0.1667, 0.4238], ["Ga", 0.0, 0.5, 0.3815], ["Ga", 0.1667, 0.8333, 0.3815], ["Ga", 0.0, 0.0, 0.3815], ["Ga", 0.1667, 0.3333, 0.3815], ["Ga", 0.3333, 0.6667, 0.3815], ["Ga", 0.3333, 0.1667, 0.3815], ["Ga", 0.5, 0.5, 0.3815], ["Ga", 0.6667, 0.8333, 0.3815], ["Ga", 0.5, 0.0, 0.3815], ["Ga", 0.6667, 0.3333, 0.3815], ["Ga", 0.8333, 0.6667, 0.3815], ["Ga", 0.8333, 0.1667, 0.3815], ["N", 0.1667, 0.6667, 0.3677], ["N", 0.3333, 1.0, 0.3677], ["N", 0.1667, 0.1667, 0.3677], ["N", 0.3333, 0.5, 0.3677], ["N", 0.5, 0.8333, 0.3677], ["N", 0.5, 0.3333, 0.3677], ["N", 0.6667, 0.6667, 0.3677], ["N", 0.8333, 1.0, 0.3677], ["N", 0.6667, 0.1667, 0.3677], ["N", 0.8333, 0.5, 0.3677], ["N", 0.0, 0.8333, 0.3677], ["N", 1.0, 0.3333, 0.3677], ["H", 0.3333, 1.0, 0.3457], ["H", 0.1667, 0.1667, 0.3457], ["H", 0.3333, 0.5, 0.3457], ["H", 0.5, 0.8333, 0.3457], ["H", 0.6667, 0.6667, 0.3457], ["H", 0.6667, 0.1667, 0.3457], ["H", 0.8333, 0.5, 0.3457], ["H", 0.0, 0.8333, 0.3457], ["H", 1.0, 0.3333, 0.3457], ["Ga", 0.995, 0.4998, 0.0012], ["Ga", 0.1644, 0.8339, 0.0004], ["Ga", 0.9905, 0.9993, 0.9967], ["Ga", 0.1573, 0.3282, 0.9988], ["Ga", 0.3249, 0.6661, 0.9991], ["Ga", 0.3223, 0.1636, 0.9984], ["Ga", 0.4896, 0.4982, 0.0012], ["Ga", 0.6584, 0.8315, 0.0009], ["Ga", 0.4951, 0.9995, 0.9995], ["Ga", 0.6603, 0.3292, 0.0009], ["Ga", 0.8266, 0.6644, 0.9996], ["Ga", 0.8283, 0.1676, 0.0017], ["N", 0.1612, 0.6655, 0.0147], ["N", 0.3304, 0.0026, 0.0135], ["N", 0.1569, 0.1632, 0.0136], ["N", 0.3242, 0.4979, 0.0135], ["N", 0.491, 0.8309, 0.0136], ["N", 0.4915, 0.3307, 0.0132], ["N", 0.6595, 0.6637, 0.0139], ["N", 0.827, 0.9991, 0.0139], ["N", 0.6612, 0.1655, 0.0148], ["N", 0.8269, 0.4981, 0.0141], ["N", 0.994, 0.8332, 0.0122], ["N", 0.9961, 0.3332, 0.0146], ["Ga", 0.1665, 0.6666, 0.0562], ["Ga", 0.3334, 0.0009, 0.0556], ["Ga", 0.1652, 0.166, 0.0554], ["Ga", 0.3316, 0.4997, 0.0558], ["Ga", 0.4985, 0.833, 0.0558], ["Ga", 0.4984, 0.3324, 0.0557], ["Ga", 0.6661, 0.6663, 0.0561], ["Ga", 0.8336, 0.0001, 0.0558], ["Ga", 0.666, 0.1664, 0.0564], ["Ga", 0.8328, 0.4999, 0.0561], ["Ga", 0.9995, 0.834, 0.0551], ["Ga", 0.0003, 0.3335, 0.0563], ["N", 0.0, 0.5, 0.0699], ["N", 0.1667, 0.8333, 0.0699], ["N", 0.0, 0.0, 0.0699], ["N", 0.1667, 0.3333, 0.0699], ["N", 0.3333, 0.6667, 0.0699], ["N", 0.3333, 0.1667, 0.0699], ["N", 0.5, 0.5, 0.0699], ["N", 0.6667, 0.8333, 0.0699], ["N", 0.5, 0.0, 0.0699], ["N", 0.6667, 0.3333, 0.0699], ["N", 0.8333, 0.6667, 0.0699], ["N", 0.8333, 0.1667, 0.0699], ["Ga", 0.0, 0.5, 0.1122], ["Ga", 0.1667, 0.8333, 0.1122], ["Ga", 0.0, 0.0, 0.1122], ["Ga", 0.1667, 0.3333, 0.1122], ["Ga", 0.3333, 0.6667, 0.1122], ["Ga", 0.3333, 0.1667, 0.1122], ["Ga", 0.5, 0.5, 0.1122], ["Ga", 0.6667, 0.8333, 0.1122], ["Ga", 0.5, 0.0, 0.1122], ["Ga", 0.6667, 0.3333, 0.1122], ["Ga", 0.8333, 0.6667, 0.1122], ["Ga", 0.8333, 0.1667, 0.1122], ["N", 0.1667, 0.6667, 0.126], ["N", 0.3333, 1.0, 0.126], ["N", 0.1667, 0.1667, 0.126], ["N", 0.3333, 0.5, 0.126], ["N", 0.5, 0.8333, 0.126], ["N", 0.5, 0.3333, 0.126], ["N", 0.6667, 0.6667, 0.126], ["N", 0.8333, 1.0, 0.126], ["N", 0.6667, 0.1667, 0.126], ["N", 0.8333, 0.5, 0.126], ["N", 0.0, 0.8333, 0.126], ["N", 1.0, 0.3333, 0.126], ["Ga", 0.1667, 0.6667, 0.1682], ["Ga", 0.3333, 1.0, 0.1682], ["Ga", 0.1667, 0.1667, 0.1682], ["Ga", 0.3333, 0.5, 0.1682], ["Ga", 0.5, 0.8333, 0.1682], ["Ga", 0.5, 0.3333, 0.1682], ["Ga", 0.6667, 0.6667, 0.1682], ["Ga", 0.8333, 1.0, 0.1682], ["Ga", 0.6667, 0.1667, 0.1682], ["Ga", 0.8333, 0.5, 0.1682], ["Ga", 0.0, 0.8333, 0.1682], ["Ga", 1.0, 0.3333, 0.1682], ["N", 0.0, 0.5, 0.1821], ["N", 0.1667, 0.8333, 0.1821], ["N", 0.0, 0.0, 0.1821], ["N", 0.1667, 0.3333, 0.1821], ["N", 0.3333, 0.6667, 0.1821], ["N", 0.3333, 0.1667, 0.1821], ["N", 0.5, 0.5, 0.1821], ["N", 0.6667, 0.8333, 0.1821], ["N", 0.5, 0.0, 0.1821], ["N", 0.6667, 0.3333, 0.1821], ["N", 0.8333, 0.6667, 0.1821], ["N", 0.8333, 0.1667, 0.1821], ["Ga", 0.0, 0.5, 0.2243], ["Ga", 0.1667, 0.8333, 0.2243], ["Ga", 0.0, 0.0, 0.2243], ["Ga", 0.1667, 0.3333, 0.2243], ["Ga", 0.3333, 0.6667, 0.2243], ["Ga", 0.3333, 0.1667, 0.2243], ["Ga", 0.5, 0.5, 0.2243], ["Ga", 0.6667, 0.8333, 0.2243], ["Ga", 0.5, 0.0, 0.2243], ["Ga", 0.6667, 0.3333, 0.2243], ["Ga", 0.8333, 0.6667, 0.2243], ["Ga", 0.8333, 0.1667, 0.2243], ["N", 0.1667, 0.6667, 0.2381], ["N", 0.3333, 1.0, 0.2381], ["N", 0.1667, 0.1667, 0.2381], ["N", 0.3333, 0.5, 0.2381], ["N", 0.5, 0.8333, 0.2381], ["N", 0.5, 0.3333, 0.2381], ["N", 0.6667, 0.6667, 0.2381], ["N", 0.8333, 1.0, 0.2381], ["N", 0.6667, 0.1667, 0.2381], ["N", 0.8333, 0.5, 0.2381], ["N", 0.0, 0.8333, 0.2381], ["N", 1.0, 0.3333, 0.2381], ["H", 0.3333, 1.0, 0.2602], ["H", 0.1667, 0.1667, 0.2602], ["H", 0.3333, 0.5, 0.2602], ["H", 0.5, 0.8333, 0.2602], ["H", 0.6667, 0.6667, 0.2602], ["H", 0.6667, 0.1667, 0.2602], ["H", 0.8333, 0.5, 0.2602], ["H", 0.0, 0.8333, 0.2602], ["H", 1.0, 0.3333, 0.2602], ["Ti", 0.3031, 0.4857, 0.9421], ["Ti", 0.7353, 0.1957, 0.7794], ["O", 0.9236, 0.5343, 0.8446], ["O", 0.8337, 0.8365, 0.7331], ["Ti", 0.7884, 0.9349, 0.9365], ["Ti", 0.3283, 0.8226, 0.673], ["O", 0.6353, 0.386, 0.8546], ["O", 0.8793, 0.4586, 0.7026], ["O", 0.0698, 0.3333, 0.8515], ["Ti", 0.6683, 0.0026, 0.6631], ["O", 0.0174, 0.2503, 0.9053], ["Ti", 0.1391, 0.1264, 0.9367], ["O", 0.6729, 0.7221, 0.8453], ["O", 0.0287, 0.684, 0.8056], ["N", 0.2456, 0.7923, 0.9016], ["O", 0.0285, 0.5152, 0.6458], ["O", 0.1503, 0.3168, 0.7896], ["O", 0.4794, 0.4786, 0.802], ["Ti", 0.0614, 0.3763, 0.815], ["O", 0.8266, 0.3256, 0.9135], ["B", 0.1606, 0.859, 0.7539], ["O", 0.4928, 0.8791, 0.693], ["O", 0.7744, 0.8154, 0.9079], ["O", 0.5552, 0.1765, 0.9067], ["O", 0.2503, 0.8159, 0.7613], ["O", 0.7562, 0.4647, 0.7538], ["O", 0.7662, 0.2552, 0.8599], ["O", 0.5357, 0.5136, 0.748], ["O", 0.0241, 0.0189, 0.6442], ["Ti", 0.1002, 0.8481, 0.8904], ["O", 0.0166, 0.8081, 0.6909], ["O", 0.3099, 0.6439, 0.9588], ["N", 0.5882, 0.6538, 0.7008], ["O", 0.179, 0.5586, 0.811], ["N", 0.6051, 0.3135, 0.6465], ["Ti", 0.8468, 0.1653, 0.8848], ["O", 0.2802, 0.152, 0.9595], ["N", 0.7949, 0.6325, 0.9588], ["O", 0.8471, 0.0316, 0.862], ["N", 0.8378, 0.1369, 0.6466], ["Ti", 0.1647, 0.6965, 0.9355], ["O", 0.9588, 0.838, 0.8643], ["O", 0.5923, 0.8494, 0.7413], ["Ti", 0.2711, 0.6808, 0.7821], ["O", 0.6582, 0.834, 0.9616], ["O", 0.6293, 0.268, 0.7986], ["Ti", 0.0031, 0.176, 0.6683], ["O", 0.1386, 0.5081, 0.9185], ["O", 0.4379, 0.8035, 0.7993], ["O", 0.3107, 0.9812, 0.6853], ["O", 0.0366, 0.5259, 0.7562], ["Ti", 0.6026, 0.8945, 0.7818], ["Ti", 0.4997, 0.6584, 0.6666], ["B", 0.0329, 0.6618, 0.8356], ["O", 0.4714, 0.4876, 0.9593], ["O", 0.172, 0.6643, 0.6896], ["B", 0.2169, 0.718, 0.8742], ["N", 0.1374, 0.324, 0.6461], ["N", 0.7997, 0.2439, 0.7389], ["O", 0.6635, 0.7555, 0.7835], ["N", 0.3353, 0.6697, 0.648], ["Ti", 0.6811, 0.3298, 0.8907], ["O", 0.3355, 0.4993, 0.6884], ["O", 0.5038, 0.0036, 0.6455], ["Ti", 0.8112, 0.8533, 0.87], ["O", 0.5295, 0.255, 0.7441], ["N", 0.9719, 0.0073, 0.9555], ["Ti", 0.6645, 0.4923, 0.6612], ["O", 0.6439, 0.8374, 0.646], ["O", 0.8325, 0.2019, 0.9619], ["O", 0.3702, 0.2568, 0.7778], ["O", 0.3249, 0.5749, 0.7621], ["O", 0.2456, 0.6102, 0.8693], ["N", 0.9928, 0.706, 0.9191], ["Ti", 0.1758, 0.4372, 0.8851], ["Ti", 0.762, 0.3783, 0.833], ["O", 0.5733, 0.0378, 0.7612], ["Ti", 0.0111, 0.9124, 0.7212], ["Ti", 0.9807, 0.3502, 0.9399], ["Ti", 0.645, 0.6321, 0.8125], ["O", 0.8861, 0.3443, 0.8013], ["N", 0.1481, 0.3274, 0.9569], ["Ti", 0.4616, 0.1691, 0.6712], ["O", 0.6423, 0.3246, 0.9604], ["N", 0.729, 0.0467, 0.9137], ["Ti", 0.5766, 0.3819, 0.7785], ["O", 0.8427, 0.6239, 0.6462], ["N", 0.5325, 0.5342, 0.6452], ["Ti", 0.6239, 0.0255, 0.7221], ["O", 0.655, 0.4686, 0.9088], ["O", 0.5313, 0.0244, 0.9608], ["N", 0.1891, 0.9942, 0.7434], ["O", 0.632, 0.4448, 0.6996], ["Ti", 0.181, 0.4882, 0.6677], ["O", 0.2855, 0.328, 0.7356], ["O", 0.0473, 0.3384, 0.696], ["Ti", 0.6488, 0.7174, 0.7382], ["Ti", 0.97, 0.3968, 0.7253], ["Ti", 0.6569, 0.1425, 0.9365], ["Ti", 0.6967, 0.3389, 0.7215], ["Ti", 0.0205, 0.6593, 0.6675], ["O", 0.3075, 0.1236, 0.6439], ["Ti", 0.9312, 0.5956, 0.7732], ["O", 0.1953, 0.823, 0.9623], ["O", 0.595, 0.1566, 0.6983], ["O", 0.0141, 0.7594, 0.7513], ["Ti", 0.6261, 0.4696, 0.9456], ["Ti", 0.3211, 0.4098, 0.7738], ["O", 0.0685, 0.0624, 0.6959], ["B", 0.8941, 0.6741, 0.9383], ["O", 0.0031, 0.5022, 0.9611], ["O", 0.3172, 0.4331, 0.9043], ["N", 0.1398, 0.7555, 0.8548], ["O", 0.1439, 0.0236, 0.9055], ["Ti", 0.3307, 0.1818, 0.7402], ["O", 0.3898, 0.2485, 0.698], ["O", 0.7445, 0.544, 0.801], ["N", 0.1463, 0.8137, 0.6452], ["Ti", 0.1474, 0.9751, 0.6655], ["O", 0.7524, 0.0562, 0.7958], ["O", 0.7614, 0.0341, 0.6986], ["Ti", 0.4532, 0.451, 0.7103]]}, "structure_after_r2scan": {"lattice_angstrom": [[9.567, 5.524, 0.0], [-9.567, 5.524, 0.0], [0.0, 0.0, 46.314]], "sites_fractional": [["Ga", 0.0038, 0.4989, 0.6059], ["Ga", 0.1694, 0.8301, 0.605], ["Ga", 0.0034, 0.0016, 0.6048], ["Ga", 0.1689, 0.3326, 0.6052], ["Ga", 0.336, 0.668, 0.6064], ["Ga", 0.3331, 0.1649, 0.6047], ["Ga", 0.502, 0.5006, 0.6057], ["Ga", 0.669, 0.834, 0.605], ["Ga", 0.5024, 0.0009, 0.6052], ["Ga", 0.6625, 0.3281, 0.6067], ["Ga", 0.8391, 0.6647, 0.6054], ["Ga", 0.8394, 0.1675, 0.6063], ["N", 0.1689, 0.6648, 0.5913], ["N", 0.3353, 0.9983, 0.5915], ["N", 0.1691, 0.1674, 0.591], ["N", 0.336, 0.501, 0.592], ["N", 0.5022, 0.8339, 0.5916], ["N", 0.4986, 0.3326, 0.5916], ["N", 0.6733, 0.6688, 0.5922], ["N", 0.8359, 0.9989, 0.5917], ["N", 0.6709, 0.167, 0.5923], ["N", 0.8337, 0.4951, 0.5925], ["N", 0.0022, 0.8327, 0.5921], ["N", 0.0019, 0.3333, 0.5917], ["Ga", 0.1671, 0.6662, 0.5496], ["Ga", 0.3337, 0.9997, 0.5495], ["Ga", 0.1673, 0.1673, 0.5493], ["Ga", 0.3337, 0.5003, 0.5499], ["Ga", 0.4998, 0.8333, 0.5497], ["Ga", 0.4998, 0.3334, 0.5497], ["Ga", 0.6678, 0.6672, 0.5498], ["Ga", 0.8336, 1.0, 0.5497], ["Ga", 0.6676, 0.1671, 0.55], ["Ga", 0.8333, 0.4988, 0.5501], ["Ga", 0.0001, 0.8332, 0.5497], ["Ga", 0.0, 0.3334, 0.5497], ["N", 0.0, 0.5, 0.5359], ["N", 0.1667, 0.8333, 0.5359], ["N", 0.0, 0.0, 0.5359], ["N", 0.1667, 0.3333, 0.5359], ["N", 0.3333, 0.6667, 0.5359], ["N", 0.3333, 0.1667, 0.5359], ["N", 0.5, 0.5, 0.5359], ["N", 0.6667, 0.8333, 0.5359], ["N", 0.5, 0.0, 0.5359], ["N", 0.6667, 0.3333, 0.5359], ["N", 0.8333, 0.6667, 0.5359], ["N", 0.8333, 0.1667, 0.5359], ["Ga", 0.0, 0.5, 0.4937], ["Ga", 0.1667, 0.8333, 0.4937], ["Ga", 0.0, 0.0, 0.4937], ["Ga", 0.1667, 0.3333, 0.4937], ["Ga", 0.3333, 0.6667, 0.4937], ["Ga", 0.3333, 0.1667, 0.4937], ["Ga", 0.5, 0.5, 0.4937], ["Ga", 0.6667, 0.8333, 0.4937], ["Ga", 0.5, 0.0, 0.4937], ["Ga", 0.6667, 0.3333, 0.4937], ["Ga", 0.8333, 0.6667, 0.4937], ["Ga", 0.8333, 0.1667, 0.4937], ["N", 0.1667, 0.6667, 0.4798], ["N", 0.3333, 1.0, 0.4798], ["N", 0.1667, 0.1667, 0.4798], ["N", 0.3333, 0.5, 0.4798], ["N", 0.5, 0.8333, 0.4798], ["N", 0.5, 0.3333, 0.4798], ["N", 0.6667, 0.6667, 0.4798], ["N", 0.8333, 1.0, 0.4798], ["N", 0.6667, 0.1667, 0.4798], ["N", 0.8333, 0.5, 0.4798], ["N", 0.0, 0.8333, 0.4798], ["N", 1.0, 0.3333, 0.4798], ["Ga", 0.1667, 0.6667, 0.4376], ["Ga", 0.3333, 1.0, 0.4376], ["Ga", 0.1667, 0.1667, 0.4376], ["Ga", 0.3333, 0.5, 0.4376], ["Ga", 0.5, 0.8333, 0.4376], ["Ga", 0.5, 0.3333, 0.4376], ["Ga", 0.6667, 0.6667, 0.4376], ["Ga", 0.8333, 1.0, 0.4376], ["Ga", 0.6667, 0.1667, 0.4376], ["Ga", 0.8333, 0.5, 0.4376], ["Ga", 0.0, 0.8333, 0.4376], ["Ga", 1.0, 0.3333, 0.4376], ["N", 0.0, 0.5, 0.4238], ["N", 0.1667, 0.8333, 0.4238], ["N", 0.0, 0.0, 0.4238], ["N", 0.1667, 0.3333, 0.4238], ["N", 0.3333, 0.6667, 0.4238], ["N", 0.3333, 0.1667, 0.4238], ["N", 0.5, 0.5, 0.4238], ["N", 0.6667, 0.8333, 0.4238], ["N", 0.5, 0.0, 0.4238], ["N", 0.6667, 0.3333, 0.4238], ["N", 0.8333, 0.6667, 0.4238], ["N", 0.8333, 0.1667, 0.4238], ["Ga", 0.0, 0.5, 0.3815], ["Ga", 0.1667, 0.8333, 0.3815], ["Ga", 0.0, 0.0, 0.3815], ["Ga", 0.1667, 0.3333, 0.3815], ["Ga", 0.3333, 0.6667, 0.3815], ["Ga", 0.3333, 0.1667, 0.3815], ["Ga", 0.5, 0.5, 0.3815], ["Ga", 0.6667, 0.8333, 0.3815], ["Ga", 0.5, 0.0, 0.3815], ["Ga", 0.6667, 0.3333, 0.3815], ["Ga", 0.8333, 0.6667, 0.3815], ["Ga", 0.8333, 0.1667, 0.3815], ["N", 0.1667, 0.6667, 0.3677], ["N", 0.3333, 1.0, 0.3677], ["N", 0.1667, 0.1667, 0.3677], ["N", 0.3333, 0.5, 0.3677], ["N", 0.5, 0.8333, 0.3677], ["N", 0.5, 0.3333, 0.3677], ["N", 0.6667, 0.6667, 0.3677], ["N", 0.8333, 1.0, 0.3677], ["N", 0.6667, 0.1667, 0.3677], ["N", 0.8333, 0.5, 0.3677], ["N", 0.0, 0.8333, 0.3677], ["N", 1.0, 0.3333, 0.3677], ["H", 0.3333, 1.0, 0.3457], ["H", 0.1667, 0.1667, 0.3457], ["H", 0.3333, 0.5, 0.3457], ["H", 0.5, 0.8333, 0.3457], ["H", 0.6667, 0.6667, 0.3457], ["H", 0.6667, 0.1667, 0.3457], ["H", 0.8333, 0.5, 0.3457], ["H", 0.0, 0.8333, 0.3457], ["H", 1.0, 0.3333, 0.3457], ["Ga", 0.9995, 0.5013, 0.0013], ["Ga", 0.169, 0.8349, 0.0007], ["Ga", 0.9944, 0.0012, 0.9972], ["Ga", 0.1616, 0.3299, 0.9994], ["Ga", 0.3292, 0.6673, 0.9999], ["Ga", 0.3258, 0.1647, 0.9991], ["Ga", 0.4946, 0.4996, 0.0015], ["Ga", 0.6625, 0.8329, 0.001], ["Ga", 0.4998, 0.0016, 0.9996], ["Ga", 0.6635, 0.3307, 0.0013], ["Ga", 0.8313, 0.6659, 0.9995], ["Ga", 0.832, 0.1702, 0.0019], ["N", 0.1652, 0.6667, 0.015], ["N", 0.3349, 0.0039, 0.0137], ["N", 0.1603, 0.1642, 0.014], ["N", 0.329, 0.4993, 0.0138], ["N", 0.4955, 0.8329, 0.0137], ["N", 0.4948, 0.3317, 0.0135], ["N", 0.6643, 0.6653, 0.0139], ["N", 0.8301, 0.0011, 0.0139], ["N", 0.6648, 0.1674, 0.015], ["N", 0.8311, 0.4994, 0.014], ["N", 0.9984, 0.8347, 0.0123], ["N", 0.0002, 0.3351, 0.0148], ["Ga", 0.1668, 0.6667, 0.0564], ["Ga", 0.3341, 0.0011, 0.0557], ["Ga", 0.1654, 0.1662, 0.0556], ["Ga", 0.3322, 0.4997, 0.0559], ["Ga", 0.4991, 0.8334, 0.0558], ["Ga", 0.4987, 0.3325, 0.0558], ["Ga", 0.6667, 0.6665, 0.056], ["Ga", 0.8338, 0.0004, 0.0558], ["Ga", 0.6663, 0.1666, 0.0565], ["Ga", 0.8333, 0.5001, 0.056], ["Ga", 0.9999, 0.8341, 0.0551], ["Ga", 0.0007, 0.3338, 0.0564], ["N", 0.0, 0.5, 0.0699], ["N", 0.1667, 0.8333, 0.0699], ["N", 0.0, 0.0, 0.0699], ["N", 0.1667, 0.3333, 0.0699], ["N", 0.3333, 0.6667, 0.0699], ["N", 0.3333, 0.1667, 0.0699], ["N", 0.5, 0.5, 0.0699], ["N", 0.6667, 0.8333, 0.0699], ["N", 0.5, 0.0, 0.0699], ["N", 0.6667, 0.3333, 0.0699], ["N", 0.8333, 0.6667, 0.0699], ["N", 0.8333, 0.1667, 0.0699], ["Ga", 0.0, 0.5, 0.1122], ["Ga", 0.1667, 0.8333, 0.1122], ["Ga", 0.0, 0.0, 0.1122], ["Ga", 0.1667, 0.3333, 0.1122], ["Ga", 0.3333, 0.6667, 0.1122], ["Ga", 0.3333, 0.1667, 0.1122], ["Ga", 0.5, 0.5, 0.1122], ["Ga", 0.6667, 0.8333, 0.1122], ["Ga", 0.5, 0.0, 0.1122], ["Ga", 0.6667, 0.3333, 0.1122], ["Ga", 0.8333, 0.6667, 0.1122], ["Ga", 0.8333, 0.1667, 0.1122], ["N", 0.1667, 0.6667, 0.126], ["N", 0.3333, 1.0, 0.126], ["N", 0.1667, 0.1667, 0.126], ["N", 0.3333, 0.5, 0.126], ["N", 0.5, 0.8333, 0.126], ["N", 0.5, 0.3333, 0.126], ["N", 0.6667, 0.6667, 0.126], ["N", 0.8333, 1.0, 0.126], ["N", 0.6667, 0.1667, 0.126], ["N", 0.8333, 0.5, 0.126], ["N", 0.0, 0.8333, 0.126], ["N", 1.0, 0.3333, 0.126], ["Ga", 0.1667, 0.6667, 0.1682], ["Ga", 0.3333, 1.0, 0.1682], ["Ga", 0.1667, 0.1667, 0.1682], ["Ga", 0.3333, 0.5, 0.1682], ["Ga", 0.5, 0.8333, 0.1682], ["Ga", 0.5, 0.3333, 0.1682], ["Ga", 0.6667, 0.6667, 0.1682], ["Ga", 0.8333, 1.0, 0.1682], ["Ga", 0.6667, 0.1667, 0.1682], ["Ga", 0.8333, 0.5, 0.1682], ["Ga", 0.0, 0.8333, 0.1682], ["Ga", 1.0, 0.3333, 0.1682], ["N", 0.0, 0.5, 0.1821], ["N", 0.1667, 0.8333, 0.1821], ["N", 0.0, 0.0, 0.1821], ["N", 0.1667, 0.3333, 0.1821], ["N", 0.3333, 0.6667, 0.1821], ["N", 0.3333, 0.1667, 0.1821], ["N", 0.5, 0.5, 0.1821], ["N", 0.6667, 0.8333, 0.1821], ["N", 0.5, 0.0, 0.1821], ["N", 0.6667, 0.3333, 0.1821], ["N", 0.8333, 0.6667, 0.1821], ["N", 0.8333, 0.1667, 0.1821], ["Ga", 0.0, 0.5, 0.2243], ["Ga", 0.1667, 0.8333, 0.2243], ["Ga", 0.0, 0.0, 0.2243], ["Ga", 0.1667, 0.3333, 0.2243], ["Ga", 0.3333, 0.6667, 0.2243], ["Ga", 0.3333, 0.1667, 0.2243], ["Ga", 0.5, 0.5, 0.2243], ["Ga", 0.6667, 0.8333, 0.2243], ["Ga", 0.5, 0.0, 0.2243], ["Ga", 0.6667, 0.3333, 0.2243], ["Ga", 0.8333, 0.6667, 0.2243], ["Ga", 0.8333, 0.1667, 0.2243], ["N", 0.1667, 0.6667, 0.2381], ["N", 0.3333, 1.0, 0.2381], ["N", 0.1667, 0.1667, 0.2381], ["N", 0.3333, 0.5, 0.2381], ["N", 0.5, 0.8333, 0.2381], ["N", 0.5, 0.3333, 0.2381], ["N", 0.6667, 0.6667, 0.2381], ["N", 0.8333, 1.0, 0.2381], ["N", 0.6667, 0.1667, 0.2381], ["N", 0.8333, 0.5, 0.2381], ["N", 0.0, 0.8333, 0.2381], ["N", 1.0, 0.3333, 0.2381], ["H", 0.3333, 1.0, 0.2602], ["H", 0.1667, 0.1667, 0.2602], ["H", 0.3333, 0.5, 0.2602], ["H", 0.5, 0.8333, 0.2602], ["H", 0.6667, 0.6667, 0.2602], ["H", 0.6667, 0.1667, 0.2602], ["H", 0.8333, 0.5, 0.2602], ["H", 0.0, 0.8333, 0.2602], ["H", 1.0, 0.3333, 0.2602], ["Ti", 0.3127, 0.4873, 0.9427], ["Ti", 0.7611, 0.2086, 0.7783], ["O", 0.9577, 0.5312, 0.8435], ["O", 0.8512, 0.8538, 0.7332], ["Ti", 0.7958, 0.9257, 0.9363], ["Ti", 0.3264, 0.8211, 0.6718], ["O", 0.6697, 0.3958, 0.8536], ["O", 0.9022, 0.4838, 0.7011], ["O", 0.101, 0.3403, 0.851], ["Ti", 0.6803, 0.0132, 0.6629], ["O", 0.033, 0.2581, 0.9054], ["Ti", 0.1458, 0.1261, 0.9371], ["O", 0.6861, 0.7258, 0.8452], ["O", 0.0531, 0.6925, 0.8059], ["N", 0.2617, 0.7964, 0.9028], ["O", 0.0357, 0.5183, 0.646], ["O", 0.1813, 0.3246, 0.7907], ["O", 0.5067, 0.4903, 0.8015], ["Ti", 0.0917, 0.3865, 0.8152], ["O", 0.8395, 0.332, 0.9144], ["B", 0.1834, 0.8757, 0.7536], ["O", 0.4898, 0.873, 0.6929], ["O", 0.7859, 0.8072, 0.9079], ["O", 0.5723, 0.1784, 0.9062], ["O", 0.2712, 0.8302, 0.7605], ["O", 0.7794, 0.4833, 0.7527], ["O", 0.7879, 0.2523, 0.8606], ["O", 0.557, 0.5272, 0.7472], ["O", 0.033, 0.0227, 0.6444], ["Ti", 0.1168, 0.848, 0.8912], ["O", 0.0304, 0.8146, 0.6916], ["O", 0.3199, 0.6456, 0.9598], ["N", 0.6012, 0.6658, 0.7004], ["O", 0.2043, 0.5711, 0.8116], ["N", 0.6187, 0.318, 0.647], ["Ti", 0.8639, 0.161, 0.8853], ["O", 0.2839, 0.1526, 0.9603], ["N", 0.806, 0.6356, 0.9587], ["O", 0.8747, 0.0318, 0.8636], ["N", 0.8505, 0.1432, 0.6471], ["Ti", 0.1797, 0.6984, 0.9366], ["O", 0.9726, 0.8296, 0.8645], ["O", 0.5927, 0.8448, 0.7413], ["Ti", 0.2833, 0.6864, 0.781], ["O", 0.6656, 0.8307, 0.9617], ["O", 0.6608, 0.2846, 0.7981], ["Ti", 0.0201, 0.1831, 0.6682], ["O", 0.1549, 0.5111, 0.919], ["O", 0.4514, 0.8146, 0.7986], ["O", 0.3205, 0.9862, 0.6853], ["O", 0.0627, 0.5477, 0.7569], ["Ti", 0.6146, 0.9034, 0.7812], ["Ti", 0.5102, 0.6668, 0.6665], ["B", 0.0608, 0.6647, 0.8357], ["O", 0.4802, 0.489, 0.9599], ["O", 0.1799, 0.666, 0.6901], ["B", 0.2374, 0.7229, 0.8753], ["N", 0.153, 0.3285, 0.6461], ["N", 0.8374, 0.2804, 0.7387], ["O", 0.6826, 0.7709, 0.783], ["N", 0.342, 0.6738, 0.6477], ["Ti", 0.6989, 0.3333, 0.8907], ["O", 0.3488, 0.5101, 0.6886], ["O", 0.5137, 0.0111, 0.6458], ["Ti", 0.8286, 0.8495, 0.8703], ["O", 0.5584, 0.2715, 0.7438], ["N", 0.9777, 0.0102, 0.9561], ["Ti", 0.6755, 0.4975, 0.6609], ["O", 0.6501, 0.8446, 0.6458], ["O", 0.8441, 0.2149, 0.9628], ["O", 0.3993, 0.2706, 0.7772], ["O", 0.3445, 0.5841, 0.7622], ["O", 0.2702, 0.6174, 0.8709], ["N", 0.0066, 0.7048, 0.9195], ["Ti", 0.1963, 0.4428, 0.8854], ["Ti", 0.7929, 0.3759, 0.8335], ["O", 0.5982, 0.0528, 0.7588], ["Ti", 0.0285, 0.9249, 0.7213], ["Ti", 0.9934, 0.3552, 0.94], ["Ti", 0.6692, 0.6481, 0.8114], ["O", 0.9129, 0.3415, 0.8012], ["N", 0.1574, 0.3299, 0.9576], ["Ti", 0.4754, 0.1723, 0.6713], ["O", 0.6475, 0.329, 0.961], ["N", 0.7472, 0.0494, 0.9152], ["Ti", 0.6063, 0.398, 0.7779], ["O", 0.8539, 0.6309, 0.6463], ["N", 0.5422, 0.5392, 0.6458], ["Ti", 0.6108, 0.0068, 0.7203], ["O", 0.6649, 0.4667, 0.9086], ["O", 0.5468, 0.0298, 0.9613], ["N", 0.211, 0.0101, 0.7429], ["O", 0.653, 0.4612, 0.6993], ["Ti", 0.1949, 0.4924, 0.6674], ["O", 0.3094, 0.3402, 0.7354], ["O", 0.0619, 0.347, 0.6951], ["Ti", 0.6667, 0.728, 0.7378], ["Ti", 0.999, 0.4266, 0.724], ["Ti", 0.6718, 0.1462, 0.9368], ["Ti", 0.7216, 0.3517, 0.7209], ["Ti", 0.0227, 0.6567, 0.6684], ["O", 0.3175, 0.1287, 0.6443], ["Ti", 0.9529, 0.6166, 0.7734], ["O", 0.2064, 0.825, 0.9631], ["O", 0.6061, 0.1601, 0.6986], ["O", 0.0353, 0.7818, 0.7524], ["Ti", 0.6356, 0.4733, 0.9452], ["Ti", 0.3478, 0.4221, 0.7738], ["O", 0.0869, 0.0738, 0.6957], ["B", 0.9065, 0.6759, 0.9384], ["O", 0.0189, 0.5078, 0.9614], ["O", 0.3325, 0.4345, 0.9053], ["N", 0.1622, 0.7582, 0.8553], ["O", 0.1502, 0.0189, 0.9068], ["Ti", 0.3566, 0.1956, 0.7399], ["O", 0.4123, 0.2588, 0.698], ["O", 0.7729, 0.5671, 0.7991], ["N", 0.1576, 0.816, 0.6462], ["Ti", 0.1585, 0.9794, 0.6653], ["O", 0.7626, 0.0636, 0.7962], ["O", 0.76, 0.0323, 0.6992], ["Ti", 0.4722, 0.4621, 0.7098]]}, "definitions": "The barrier for holes is the channel's valence edge less the insulator's, and that for electrons is the insulator's conduction edge less the channel's. By our own rule, the glass's valence edge passes over one filled level for every 20 anions, which in oxides usually puts it 0.2 to 0.7 eV under the highest, and with nitrogen can put it further. Its conduction edge passes over up to as many empty levels that are spread over fewer than ten atoms.", "run_times": ["r²SCAN and HSE06 on the channel's crystal (4 atoms): 11 s on 16 vCPUs (Intel Xeon).", "melt, quench and vibrations of the glass with PET-MAD, 6 runs (108 atoms): 2,023 to 2,277 s each on 4 vCPUs (AMD EPYC).", "r²SCAN relaxation of the glass in the DFT code, 6 runs (108 atoms): 264 to 528 s each on 16 vCPUs (Intel Xeon).", "levels of the glass in the DFT code, once with HSE06 and twice with dielectric-dependent PBE0, 6 runs (108 atoms): 403 to 720 s each on 16 vCPUs (Intel Xeon).", "melt and quench of the insulator on the channel with PET-MAD, 10 runs (290 atoms): 807 to 1,918 s each on 16 vCPUs (AMD EPYC, Intel Xeon).", "r²SCAN relaxation of the stack in the DFT code, 10 runs (380 atoms): 521 to 1,030 s each on 16 vCPUs (Intel Xeon)."]}